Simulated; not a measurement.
{"formula": "LaPd2O4", "space_group": "I4_1/a", "property": "surface energy and work function", "of": {"face": "(0 0 1)", "terminations": ["2 O, with 2 Pd at 0.79 Å beneath it as cut", "La, with 2 O at 0.50 Å beneath it as cut"]}, "method": {"name": "r²SCAN on a slab", "program": "dft", "known_error": "In our r²SCAN tests on four faces of Fe and Ni, work functions were 0.25 to 1.0 eV too low, and Fe's mean surface energy matched measurement; other magnets' are untested."}, "notes": ["The slab was started in the crystal's magnetic order, and no other was tried at the face.", "The surface stress is rough: in our test on one face of a metal, it went from 0.8 to 1.9 N/m with the mesh and the thickness.", "The cut breaks 11.4 La–O (2.47 to 2.57 Å) and 11.4 Pd–O (2.01 Å) bonds per nm², for the two new faces together.", "The slab's two sides differ, so its energy and stress are their means, and any pair of numbers is in the order of the terminations.", "The slab is bare and stoichiometric. A learned potential (PET-OMat) chose its cut and starting positions, from which r²SCAN relaxed it, with its middle held. A reconstruction may have been missed, and no other thickness was tried.", "The remaining notes are on the crystal's structure and ground state.", "Without a U, r²SCAN can turn an insulating oxide or halide with moments into a metal.", "r²SCAN can give a metal moments that are too large, or that the real one lacks, and can choose the wrong order."], "caution": "The crystal's structure or ground state is in some doubt; see the notes after the results.", "structure": {"origin_choice": 2, "cell": {"a": 5.935, "c": 10.306}, "sites": [["La", "4a", 0, 0.25, 0.125], ["Pd", "8d", 0, 0, 0.5], ["O", "16f", 0.1495, 0.0434, 0.3265]], "relaxed_in": "r²SCAN", "starting_structure": "a calculated one from the Materials Project", "slab": {"atoms": 28, "thickness_A": 10.3, "surface_cell": {"a": 5.94, "b": 5.94, "gamma": 90.0}}}, "values": {"mean_surface_energy_J_per_m2": 2.01, "work_function_eV": [6.57, 2.99], "mean_tensile_surface_stress_averaged_over_directions_N_per_m": -0.5, "outer_atoms_move_out_from_slab_middle_A": [{"O": -0.14}, {"La": -0.37}]}, "ground_state": {"method": "r²SCAN", "program": "dft", "energy_above_hull_meV_per_atom": 0, "magnetic_order": "ferromagnetic", "kind_of_order_is_decided_in_this_method": false}, "notes_on_the_results": {"notes": ["Relaxing forms new Pd–O bonds of 2.00 Å in place of severed ones.", "Another cut of this face gives 1.85 J/m², as the mean of its two sides.", "Another cut of this face gives 1.84 J/m².", "The remaining notes are on the crystal's structure and ground state.", "The magnetic order is undecided, since the lowest states are too close to rank with confidence."]}, "run_times": {"this_property": ["The learned potential PET-OMat, first guess at the structure, which DFT may not use (14 atoms): 10 s on 4 vCPUs (Intel Xeon).", "The learned potential PET-OMat, screening and relaxations of candidate slabs, 3 runs (at most 96 atoms): from 1.9 min (1 face) to 3.0 min (12 faces) on 16 vCPUs, summing to 6.9 min.", "r²SCAN relaxation in a fixed cell, 5 runs (spin-polarised, cell with vacuum): from 1.8 min (56 atoms, 25 k-points, 6 steps) to 7.9 min (56 atoms, 24 k-points, 7 steps) on 16 vCPUs, summing to 20 min.", "r²SCAN single point, 13 runs (spin-polarised): from 2.2 min (56 atoms, 49 k-points, cell with vacuum) to 9.2 min (56 atoms, 54 k-points, cell with vacuum) on 16 vCPUs (AMD EPYC), summing to 48 min.", "Together these used 20 vCPU-hours.", "These runs were for 5 cuts of its faces together."]}}